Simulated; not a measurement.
{"formula": "NaSn(HPO4)F", "space_group": "Pnma", "property": "Bader charges", "method": {"name": "r²SCAN+rVV10, with Bader's analysis of the density", "program": "our DFT code", "known_error": "In our tests on over 100 crystals, our DFT code's and VASP's mean charges of an element differed by 0.01 e in the median, and by about 0.3 e at most, in perchlorates, where our DFT code's match a calculation with all the electrons."}, "notes": ["Sites are numbered by element in the order of the structure's list, and are given only where an element's atoms differ by 0.05 e or more.", "A Bader charge is not an oxidation state: in a salt it's usually smaller, and in an alloy it also counts how the atoms share the space.", "Our own script averages the atoms' charges, and gives any maximum of the density on a bond between two like atoms of a non-metal or metalloid to those atoms.", "The values leave out spin–orbit coupling.", "The remaining notes are on the crystal's structure and ground state.", "The gap in r²SCAN+rVV10 is typically 20 to 30% too narrow, by our tests."], "values": {"mean_charges_e": {"Na": 0.9, "Sn": 1.5, "H": 0.66, "P": 3.87, "O": -1.53, "F": -0.81}, "charges_of_unlike_sites_e": {"O1": -1.47, "O2": -1.57, "O3": -1.54}, "mean_basin_volumes_Å3": {"Na": 8.0, "Sn": 26.4, "H": 1.5, "P": 2.8, "O": 15.2, "F": 14.5}}, "structure": {"cell": {"a": 4.74, "b": 5.187, "c": 18.553}, "sites": [["Na", "4c", 0.2252, 0.25, 0.008], ["Sn", "4c", 0.286, 0.25, 0.6411], ["H", "4c", 0.1822, 0.25, 0.2557], ["P", "4c", 0.263, 0.25, 0.3714], ["O", "4c", 0.3493, 0.25, 0.2872], ["O", "4c", 0.4461, 0.25, 0.1232], ["O", "8d", 0.0997, 0.5091, 0.9039], ["F", "4c", 0.1645, 0.25, 0.5358]], "relaxed_in": "r²SCAN+rVV10", "starting_structure": "a measured one from the Crystallography Open Database"}, "ground_state": {"method": "r²SCAN+rVV10", "program": "our DFT code", "energy_above_hull_meV_per_atom": 0, "magnetic_order": "none"}, "run_times": {"this_property": ["Our DFT code, r²SCAN+rVV10 single point with Bader charges (36 atoms, 84 k-points): 24 s on 16 vCPUs (AMD EPYC)."]}}